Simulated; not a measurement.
{"formula": "Na2PbPaCl8", "space_group": "P2/m", "property": "electric field gradients and quadrupole couplings", "method": {"name": "r²SCAN+rVV10", "program": "dft", "known_error": "In our tests on 74 crystals, none a known magnet or with a U, 83 quadrupole couplings lay typically 10% from the measured ones, but small ones can be far off, and in four salts with nearly degenerate d orbitals Fe's Mössbauer splittings were mostly 1.6 to 3 times too large."}, "notes": ["The gradients are for atoms at rest. Vzz is the tensor's principal value of largest size. A coupling is the size of eQVzz/h, for the isotope's tabulated quadrupole moment Q (Stone, IAEA, INDC(NDS)-0833, 2021). A site's number counts its element's sites in the structure's order.", "Spin–orbit coupling is left out, which can move the gradients at and beside Pb and Pa. In our tests it moved some heavy elements' by next to nothing, and Bi's in Bi₂Se₃ by over half.", "We haven't compared a gradient at Pb with measurement, so the known error doesn't cover it.", "The gradients are those of the magnetic state, whose order, uneven filling of the orbitals or slight distortion can give a site a gradient or an asymmetry that the structure's symmetry forbids. Where it makes a site's atoms differ, the largest is given. An NQR line leaves out the hyperfine field of that order, which would split it.", "The remaining notes are on the crystal's structure and ground state.", "Few compounds of Pa have been made, so a missing competing phase is likelier than usual.", "A partly filled 5f shell has several states in r²SCAN, and a calculation can end in one that is up to 0.1 eV per atom above the lowest, with another gap and another ranking of the magnetic orders.", "r²SCAN puts the filled 5f levels of protactinium too high and the empty ones too low, so the real gap may be much wider than r²SCAN's, as it was by 1.5 to 2 eV in our tests of three dioxides.", "With spin–orbit coupling a gap in r²SCAN+rVV10 is usually too narrow, so it needn't be nearer the real one than the gap without.", "r²SCAN+rVV10 can choose the wrong magnetic order, or give one to a crystal that really has none."], "caution": "The crystal's structure or ground state is in some doubt; see the notes after the results.", "values": {"sites": {"Na": {"Vzz_1e21_V_per_m2": 0.53, "asymmetry": 0.57, "isotope": "23Na", "quadrupole_coupling_size_MHz": 1.33, "highest_NQR_line_MHz": 0.702}, "Pb": {"Vzz_1e21_V_per_m2": -36.8, "asymmetry": 0.27}, "Pa": {"Vzz_1e21_V_per_m2": null}, "Cl1": {"Vzz_1e21_V_per_m2": 4.68, "asymmetry": 0.67, "Vzz_axis": "towards a neighbouring Pb", "isotope": "35Cl", "quadrupole_coupling_size_MHz": 9.25, "highest_NQR_line_MHz": 4.96}, "Cl2": {"Vzz_1e21_V_per_m2": 3.95, "asymmetry": 0.59, "Vzz_axis": "towards a neighbouring Pa", "isotope": "35Cl", "quadrupole_coupling_size_MHz": 7.8, "highest_NQR_line_MHz": 4.12}, "Cl3": {"Vzz_1e21_V_per_m2": -5.38, "asymmetry": 0.24, "Vzz_axis": "at 87° to its shortest bond (to Pa)", "isotope": "35Cl", "quadrupole_coupling_size_MHz": 10.6, "highest_NQR_line_MHz": 5.37}}}, "structure": {"cell": {"a": 6.245, "b": 8.547, "c": 6.487, "beta": 91.71}, "sites": [["Na", "2i", 0, 0.2394, 0], ["Pb", "1g", 0.5, 0, 0.5], ["Pa", "1h", 0.5, 0.5, 0.5], ["Cl", "2m", 0.2341, 0, 0.1522], ["Cl", "2n", 0.2437, 0.5, 0.1683], ["Cl", "4o", 0.2625, 0.2731, 0.6566]], "relaxed_in": "r²SCAN+rVV10", "starting_structure": "a calculated one from the Alexandria database"}, "ground_state": {"method": "r²SCAN+rVV10", "program": "dft", "energy_above_hull_meV_per_atom": 52, "magnetic_order": "ferromagnetic", "kind_of_order_is_decided_in_this_method": false}, "notes_on_the_results": {"notes": ["In 10²¹ V/m², Vzz comes out as +11.4 (asymmetry 0.35) at Pa. That isn't given as a value, since the f shell may be partly filled, and this calculation can't be relied on for which of its orbitals are filled.", "By Löwdin's projections, Cl1's p orbital along the axis of Vzz holds 1.79 electrons, and the two across it 1.93 each on average; Cl2's p orbital along the axis of Vzz holds 1.75 electrons, and the two across it 1.85 each on average; Cl3's p orbital along the axis of Vzz holds 1.86 electrons, and the two across it 1.76 each on average. These counts move charge from anions to cations, so they compare only between sites with like neighbours, and to about 0.03 electron. In our tests an imbalance of under 0.2 electron followed the gradient poorly.", "The remaining notes are on the crystal's structure and ground state.", "The ground state's moments on protactinium are the spins alone, without the orbital moments that spin–orbit coupling brings. The real moments on protactinium, and their order, may be quite different, or they may vanish.", "The magnetic order is undecided, since the lowest states are too close to rank with confidence."]}, "run_times": {"this_property": ["r²SCAN+rVV10 single point with electric field gradients (12 atoms, 108 k-points, spin-polarised): 29 s on 16 vCPUs (Intel Xeon).", "r²SCAN+rVV10 single point (12 atoms, 108 k-points, spin-polarised): 42 s on 16 vCPUs (Intel Xeon).", "Together these used 19 vCPU-minutes."]}}